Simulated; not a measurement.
{"formula": "Sb2Te2S", "space_group": "R-3m", "property": "point defect", "of": {"defect": "interstitial Te"}, "method": {"name": "DD-RSH-CAM supercell at one k-point, with the atoms held where r²SCAN+rVV10 left them after a search in PBEsol, and corrected for its size", "program": "VASP 6.6.1, with our DFT code for the band gap and the permittivities, and pydefect 0.10.1 for the correction", "known_error": "This sort of defect wasn't checked systematically, but donors' levels deeper than 0.1 eV were 0.4 eV from measured ones on average, and anion vacancies' 0.2 eV."}, "notes": ["Those differ slightly, which adds to the error of any difference between the runs, and can by itself fail a check.", "Only its likeliest places were calculated, so a lower one may have been missed. Only the nearest neighbours are listed, so longer bonds may be left out.", "The remaining notes are on the crystal's structure and ground state.", "Without spin–orbit coupling, a narrow gap in r²SCAN+rVV10 of a compound of Sb, Te, Hg or Tl can be too wide as well as too narrow.", "With spin–orbit coupling a gap in r²SCAN+rVV10 is usually too narrow, so it needn't be nearer the real one than the gap without."], "caution": "Some of these results are doubtful; see the notes after them.", "structure": {"cell": {"a": 4.156, "c": 30.055}, "sites": [["Sb", "6c", 0, 0, 0.3887], ["Te", "6c", 0, 0, 0.2199], ["S", "3a", 0, 0, 0]], "relaxed_in": "r²SCAN+rVV10", "starting_structure": "a calculated one from the Alexandria database"}, "values": {"host_band_gap_eV": 0.31, "stable_charges": [2, 0], "transition_levels": [{"charges": "+2/0", "above_valence_band_eV": 0.0, "below_conduction_band_eV": 0.31}]}, "ground_state": {"method": "r²SCAN+rVV10", "program": "our DFT code", "energy_above_hull_meV_per_atom": 2, "magnetic_order": "none"}, "notes_on_the_results": {"notes": ["Charges from +2 to −2 were calculated, in a supercell of 50 atoms whose images lie 11.0 Å apart. There, at one mean-value k-point, away from Γ, VASP relaxed 24 defect structures with PBEsol, and then, with r²SCAN+rVV10, the best at each charge that the defect held. A relaxation stops, often at its first step in the second functional, once it is predicted to gain under 4 meV more in the first or 8 meV in the second, and that gain is counted. One that runs out of steps may have up to 50 meV left. The size correction (after Kumagai and Oba) uses a static permittivity of 17 to 156 by axis, from our DFT code's perturbation theory with r²SCAN. That functional gives this crystal a direct gap of only 0.30 eV, so the permittivity is a rough one, from a coarse k-mesh that avoids the points of high symmetry.", "VASP then ran DD-RSH-CAM on three of the defect's structures and on the perfect cell, with the atoms held. Those are the states that were stable in r²SCAN or might become so, and the hybrid hasn't tested any other charge. The valence-band top is the perfect cell's highest level, moved by r²SCAN's step from its k-point to the true top, and the gap of 0.3 eV is DD-RSH-CAM's by our DFT code. Spin–orbit coupling is left out, and may narrow that gap by up to a few tenths of an eV. DD-RSH-CAM's share of exact exchange falls from 100% at short range to 4% at long range, which is the inverse of the crystal's electronic permittivity, and is half way between at 0.4 Å.", "As the Fermi level rises through the gap, the defect's charge goes from +2 to 0. (+2/0) lies 0.00 eV above the valence-band top and 0.31 eV below the conduction-band bottom. It takes more than one electron at once (negative U), and there the charge +1 lies 0.14 eV higher. No negative state was found to be stable in the gap.", "Counting from the valence-band top, the study from r²SCAN+rVV10's energies, in HSE06's gap of 0.5 eV, has (+2/0) at 0.06 eV. That puts (+2/0) 0.39 eV below HSE06's conduction-band bottom. Not all of that study's levels are settled.", "At a charge of 0, it has 2 Te at 2.76 to 3.16 Å and 2 Sb at 2.88 to 3.24 Å, and one Te atom has moved 1.5 Å away from it. At a charge of +2, it has 4 Te at 2.71 to 3.28 Å and 1 Sb at 3.03 Å, and one Te atom has moved 1.0 Å away from it.", "That near the valence-band top, and at so high a charge, (+2/0) may not lie in the gap at all, given the error of the correction for the cell's size."]}, "run_times": {"this_property": ["Our DFT code, r²SCAN DFPT permittivity and Born charges with their ground state (5 atoms, 338 k-points, further k-points of its own for the field's response): 46 s on 16 vCPUs (AMD EPYC).", "Our DFT code, RPA@r²SCAN dielectric matrix at one q-point with its ground state (5 atoms, 4 k-points, 1,345 empty bands, 150 eV screening cutoff): 11 s on 16 vCPUs (AMD EPYC).", "Our DFT code, DD-RSH-CAM single point (5 atoms, 100 k-points): 28 s on 16 vCPUs (AMD EPYC).", "Our DFT code, DD-RSH-CAM's screened stand-in single point with band energies, 4 runs (5 atoms, 100 k-points): from 42 s (bands at 3 k-points) to 53 s (bands at 4 k-points) on 16 vCPUs (AMD EPYC), summing to 3.2 min.", "Our DFT code, r²SCAN single point, 2 runs (5 atoms): 6 s (100 k-points) and 8 s (338 k-points) on 4 vCPUs (AMD EPYC).", "Our DFT code, r²SCAN single point with band energies, 4 runs (5 atoms): from 4 s (121 k-points, bands at 4 k-points) to 7 s (169 k-points, bands at 88 k-points) on 4 vCPUs (AMD EPYC), summing to 23 s.", "Our DFT code, HSE06 single point with band energies (5 atoms, 100 k-points, bands at 4 k-points): 38 s on 16 vCPUs (AMD EPYC).", "Our DFT code, r²SCAN DFPT permittivity and Born charges with their ground state (5 atoms, 64 k-points): 3.6 min on 4 vCPUs (AMD EPYC).", "Our DFT code, r²SCAN DFPT Γ-point phonons with their ground state (5 atoms, 64 k-points): 7.0 min on 4 vCPUs (AMD EPYC).", "pydefect, finite-size charge corrections, 20 runs: 2 to 4 s each on 4 vCPUs, summing to 57 s.", "Its runs, timed or not, include those on the perfect crystal, and the semilocal search for the defect's structures."]}}